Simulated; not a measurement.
{"formula": "Rb2GeP2", "space_group": "Ibam", "property": "refractive index and optical absorption", "method": {"name": "r²SCAN+rVV10 by independent particles, moved to HSE06's gap, without excitons, local fields, phonons or spin–orbit coupling", "program": "dft", "known_error": "In our tests on 54 crystals with direct gaps over 1.2 eV, it missed the refractive index measured below the gap by 3% on average, while Abbe numbers were about a quarter too high, and absorption near the edge was often only half the measured."}, "notes": ["The onsets share the error of HSE06's gap. In our tests on 150 semiconductors to which it gave 1 to 4 eV, HSE06 missed the measured gap by 0.3 eV on average, and was up to about 1 eV too narrow in ionic ones.", "Coordinates of k are in the reciprocal axes of the conventional cell.", "The remaining notes are on the crystal's structure and ground state.", "The gap in r²SCAN+rVV10 is typically 20 to 30% too narrow, by our tests."], "structure": {"cell": {"a": 7.103, "b": 13.519, "c": 6.334}, "sites": [["Rb", "8j", 0.1613, 0.3538, 0], ["Ge", "4a", 0, 0, 0.25], ["P", "8j", 0.1645, 0.0957, 0]], "relaxed_in": "r²SCAN+rVV10", "starting_structure": "a calculated one, made by putting other elements into a structure from the Materials Project or the Crystallography Open Database and relaxing it with the learned potential PET-OMat"}, "values": {"refractive_index_at_long_wavelengths": 2.39, "electronic_permittivity": 5.69, "refractive_index_at_589_nm": 2.64, "refractive_index_at_589_nm_by_polarisation": {"along a": 2.45, "along b": 2.55, "along c": 2.9}, "birefringence_at_long_wavelengths": 0.333, "birefringence_at_589_nm": 0.449, "abbe_number": null, "onset_of_direct_absorption_at_1_per_μm_eV": 2.35, "onset_above_band_gap_eV": 0.43, "onset_of_direct_absorption_at_10_per_μm_eV": 2.56, "direct_absorption_at_589_nm_per_μm": 0, "efficiency_of_an_ideal_solar_cell_0.5_μm_thick_by_direct_absorption_percent": 12.5}, "ground_state": {"method": "r²SCAN+rVV10", "program": "dft", "energy_above_hull_meV_per_atom": 0, "magnetic_order": "none"}, "notes_on_the_results": {"notes": ["Every transition is moved up by 0.51 eV, which makes the least direct gap 2.25 eV, as in HSE06. The band gap in HSE06 is 1.92 eV, and without phonons nothing is absorbed between the two.", "The transition across r²SCAN+rVV10's least direct gap, at a point near k = (0, 0, 0.58), is weak: its Kane energy 2|p|²/m is 0.02 eV, as a mean over polarisations (0.00 along a, 0.06 along b and 0.00 along c). The first transition at that point whose mean Kane energy is 1 eV or more lies 1.44 eV higher.", "Some polarisation reaches 1 per μm at 2.33 eV, and at 2.48 eV all of them do, a spread of 0.14 eV. By axis, it is first reached at 2.48 eV along a, 2.33 eV along b and 2.33 eV along c.", "Up to 9 eV, the mean ε₂, smoothed by 0.1 eV, has peaks of 1.6 at 2.6 eV, 11 at 4.3 eV, 8.7 at 5.9 eV and 5.6 at 7.2 eV.", "The mean index rises by 0.3707 from 656 to 486 nm, for an Abbe number of 4.4, which doesn't count, since the crystal absorbs at or near those wavelengths.", "Sunlight (AM1.5G) offers 16.5 mA/cm² above the band gap of 1.92 eV, of which a film 500 nm thick on a mirror, with no reflection at its front, absorbs 8.5 by direct transitions. With only the radiative loss of a perfect absorber with that gap, a film's efficiency would be 12.5%. With so indirect a gap a real film also absorbs with a phonon's help, as silicon does, and could be far more efficient."]}, "run_times": {"this_property": ["HSE06 single point with band energies (10 atoms, 48 k-points, bands at 5 k-points): 15 s on 16 vCPUs (AMD EPYC).", "r²SCAN+rVV10 single point with independent-particle optics (10 atoms, 48 k-points, 96 bands, k·p interpolation between the k-points): 55 s on 4 vCPUs (Intel Xeon).", "r²SCAN+rVV10 single point with independent-particle optics (10 atoms, 48 k-points, 1 k-point for the optics, 20 empty bands): 22 s on 4 vCPUs (AMD EPYC).", "Together these used 9.1 vCPU-minutes."]}}